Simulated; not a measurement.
{"formula": "CaTiO3", "space_group": "Pnma", "property": "vacancy", "of": {"defect": "Ca vacancy", "charge": 0}, "method": {"name": "r²SCAN supercell, relaxed in a fixed cell", "program": "dft", "known_error": "In 25 pure metals the vacancy's energy was 0.3 eV from the measured one on average and up to 1.1 eV off, and five vacancies other than O's in compounds with a gap were 0.2 to 1.1 eV too low; no alloy or metallic compound was checked, and of magnetic compounds only two oxides, whose O vacancies were 0.3 and 0.9 eV too high."}, "notes": ["It is in a supercell of 80 atoms that repeats every 10.7 Å.", "In the compound the chemical potential of Ca is at most its element's, and wherever it is lower, the vacancy costs less by as much.", "Only the neutral defect was calculated, though in a crystal with a gap a charged one may cost less.", "The remaining notes are on the crystal's structure and ground state.", "The gap in r²SCAN is typically 20 to 30% too narrow, by our tests."], "caution": "Some of these results are doubtful; see the notes after them.", "values": {"formation_energy_with_its_atom_put_in_its_element_eV": 9.86, "element_as": "fcc Ca (space group Fm-3m)", "change_of_net_moment_muB": 0.0}, "structure": {"cell": {"a": 5.451, "b": 7.624, "c": 5.362}, "sites": [["Ca", "4c", 0.042, 0.25, 0.4913], ["Ti", "4a", 0, 0, 0], ["O", "4c", 0.481, 0.25, 0.5768], ["O", "8d", 0.21, 0.5403, 0.7094]], "relaxed_in": "r²SCAN", "starting_structure": "a measured one from the Crystallography Open Database"}, "ground_state": {"method": "r²SCAN", "program": "dft", "energy_above_hull_meV_per_atom": 0, "magnetic_order": "none"}, "notes_on_the_results": {"notes": ["With no atom moved, it would take 11.15 eV in a run without spin, and perhaps far less with spin.", "Relaxing moves the nearest atoms: 8 O by between 0.57 Å inwards and 0.20 Å outwards. That counts only the distance from the site, and the whole move is up to 1.20 Å. The distances that shorten by 0.4 Å or more, to under 3.6 Å, are 1 O–O from 2.76 to 1.47 Å, 1 O–Ti from 4.04 to 2.98 Å, 1 O–O from 3.27 to 2.67 Å, 1 O–O from 4.37 to 3.40 Å and 1 O–O from 4.60 to 3.59 Å.", "The crystal's gap in r²SCAN is 2.83 eV, and the vacancy leaves no level deep in it, and no free electrons or holes. Its filled levels lie up to about 0.3 eV above the valence band.", "One Ca lies 7.6 Å away, about as far as the supercell reaches, yet its bond to one O, which is 5.8 Å from the defect, goes from 2.58 to 2.70 Å. So the distortion may be that of the defect and its copies together, and a lone one's may differ. A learned potential (PET-OMat) gave DFT its first guess, and found no other low minimum by pushing the atoms around this vacancy. Four further starting structures for DFT had a new bond between two of the vacancy's anions. One of those gave the lowest form. Also relaxed: the same site from its first guess, 0.25 eV higher (its largest move is O's 0.14 Å); the same site from a starting structure with bonded anions, 0.30 eV higher (its largest move is O's 1.15 Å and its shortest new contact is O–O at 1.47 Å); the same site from a starting structure with bonded anions, 0.34 eV higher (its largest move is O's 1.20 Å and its shortest new contact is O–O at 1.47 Å); the same site from a starting structure with bonded anions, 0.38 eV higher."]}, "run_times": {"this_property": ["The learned potential PET-OMat, relaxations of a supercell with a vacancy (79 atoms, 1 defect position): 54 s on 16 vCPUs (Intel Xeon).", "r²SCAN relaxation in a fixed cell, 7 runs (8 k-points): from 31 s (79 atoms, 5 steps) to 2.4 min (79 atoms, spin-polarised, 15 steps) on 16 vCPUs (AMD EPYC), summing to 7.9 min.", "r²SCAN single point, 14 runs (79 atoms): from 21 s (8 k-points) to 56 s (8 k-points, spin-polarised) on 16 vCPUs (AMD EPYC), summing to 10 min.", "r²SCAN single point, 2 runs (20 atoms): 10 s (32 k-points) and 14 s (64 k-points) on 4 vCPUs (AMD EPYC).", "Together these used 5.1 vCPU-hours.", "Its runs, timed or not, include those on the perfect crystal, but not any shared ones behind its element's energy."]}}